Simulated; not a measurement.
{"formula": "Sr3MnNb2O9", "space_group": "P-3m1", "property": "Raman spectrum", "method": {"name": "harmonic modes at Γ, from force constants by displacements in r²SCAN+U, and Raman tensors by perturbation theory in PBEsol, with Placzek's formula for a powder's areas at 532 nm and 300 K, off resonance", "program": "The DFT code, with our own scripts for the modes, their symmetries and their areas", "known_error": "In our tests on 11 magnets with a gap, ten of them with a U, half of 62 measured Raman lines were met within 1.2%, and nine in ten within 3.8%; none of those crystals had an imaginary mode at Γ."}, "notes": ["Strongest means of largest area. Widths aren't calculated, and a narrow line may stand taller.", "At third order the DFT code takes a magnet only in a GGA without a U, whose gap is usually far too narrow, and the response may then be several times too large. So the lines' areas, the permittivity and any longitudinal frequency are unsettled, and nothing that rests on them counts as a value.", "A mode whose frequency is imaginary or zero has no Raman strength.", "Only a few kinds of bond are examined in naming a mode's motion, so it may also stretch others.", "The magnetic order has less symmetry than the atoms, and the modes are averaged over its domains, so any splitting that it causes is left out.", "Scattering by magnons is left out.", "A negative frequency is an imaginary one.", "The remaining notes are on the crystal's structure and ground state.", "In our tests on oxides of divalent Mn or Ni, the gap in r²SCAN with a U was mostly too narrow, by up to 1.8 eV.", "r²SCAN+U can choose the wrong magnetic order, or give one to a crystal that really has none."], "caution": "Some of these results are doubtful; see the notes after them.", "values": {"lines_allowed_by_symmetry": 9, "strongest_line_cm-1": null, "strongest_line_percent_of_area": null, "strongest_line_efficiency_1e-9_per_cm_per_sr": null, "total_efficiency_1e-9_per_cm_per_sr": null, "lines": [{"frequency_cm-1": -51, "symmetry": "Eg", "area_percent_of_strongest": null, "kinetic_energy_and_motion": "O 90%"}, {"frequency_cm-1": 78, "symmetry": "Eg", "area_percent_of_strongest": null, "kinetic_energy_and_motion": "Sr 96%"}, {"frequency_cm-1": 82, "symmetry": "A1g", "area_percent_of_strongest": null, "kinetic_energy_and_motion": "Sr 95%"}, {"frequency_cm-1": 267, "symmetry": "A1g", "area_percent_of_strongest": null, "kinetic_energy_and_motion": "Nb 69%, O 29%"}, {"frequency_cm-1": 278, "symmetry": "Eg", "area_percent_of_strongest": null, "kinetic_energy_and_motion": "Nb 60%, O 40%"}, {"frequency_cm-1": 356, "symmetry": "Eg", "area_percent_of_strongest": null, "kinetic_energy_and_motion": "O 76%, Nb 20%"}, {"frequency_cm-1": 409, "symmetry": "A1g", "area_percent_of_strongest": null, "kinetic_energy_and_motion": "O 76%, Nb 21%"}, {"frequency_cm-1": 618, "symmetry": "Eg", "area_percent_of_strongest": null, "kinetic_energy_and_motion": "O 92%; stretches Nb–O"}, {"frequency_cm-1": 837, "symmetry": "A1g", "area_percent_of_strongest": null, "kinetic_energy_and_motion": "O 94%; stretches Nb–O"}], "optical_modes_by_where_symmetry_allows_them": {"Raman": "4A1g + 5Eg", "infrared": "7A2u + 9Eu", "neither Raman nor infrared": "2A1u + A2g"}, "mean_electronic_permittivity_in_PBEsol": null}, "structure": {"cell": {"a": 5.717, "c": 7.043}, "sites": [["Sr", "1a", 0, 0, 0], ["Sr", "2d", "1/3", "2/3", 0.3314], ["Mn", "1b", 0, 0, 0.5], ["Nb", "2d", "1/3", "2/3", 0.8235], ["O", "3e", 0.5, 0, 0], ["O", "6i", 0.1712, 0.8288, 0.6776]], "relaxed_in": "r²SCAN+U (U = 1.7 eV on Mn)", "starting_structure": "a calculated one from the Open Quantum Materials Database"}, "ground_state": {"method": "r²SCAN+U", "program": "dft", "energy_above_hull_meV_per_atom": 7, "magnetic_order": "antiferromagnetic"}, "notes_on_the_results": {"notes": ["By the unsettled areas, the line of largest area above 50 cm⁻¹, at 837 cm⁻¹ and of symmetry A1g, has an efficiency of 21331 × 10⁻⁹ per cm and steradian, and 89% of the area of all the lines above 50 cm⁻¹. Together, they have 24023 × 10⁻⁹ per cm and steradian.", "In the vibration at 837 cm⁻¹, with the largest move of an atom taken as 0.1 Å, the first-order changes of length include −0.01 to +0.11 Å for Nb–O (1.91 to 2.07 Å long, and changing most at 1.91) and −0.10 Å for Mn–O (2.11 Å long).", "For the three strongest lines by the unsettled areas, the sites with at least 15% of the kinetic energy are: O2 (94%) in the A1g line at 837 cm⁻¹; O2 (92%) in the Eg line at 618 cm⁻¹; Nb (60%) and O2 (40%) in the Eg line at 278 cm⁻¹. An element's sites are numbered in the structure's order.", "With a least direct gap of only 0.40 eV in PBEsol, the Raman strengths are rough, and in our test a gap of 1.2 eV gave ZnO the wrong strongest line. They grow fast as a gap narrows, so any error in the gap shows in them, and a laser of 2.33 eV that is near the real gap, or above it, gives other strengths, by resonance.", "An imaginary frequency means that in r²SCAN+U the crystal would distort along that vibration. Moving the atoms along the vibration at 118i cm⁻¹ would lower the space group to P321.", "An imaginary mode, A1u at 118i cm⁻¹, isn't Raman-active, and so isn't among the lines.", "Its harmonic spectrum, by frozen waves, has a mode of 161i cm⁻¹ at A, so the crystal may distort at 0 K, and all of this is for the undistorted structure.", "The remaining notes are on the crystal's structure and ground state.", "The crystal lies 7 meV per atom above another structure of this formula, one from our own calculations in space group P321."]}, "run_times": {"this_property": ["r²SCAN+U finite-difference Γ-point phonons with their ground state (30 atoms, 36 k-points, spin-polarised): 14 min on 16 vCPUs (Intel Xeon).", "PBEsol single point (30 atoms, 24 k-points, spin-polarised): 28 s on 4 vCPUs (Intel Xeon).", "PBEsol single point (30 atoms, 96 k-points, spin-polarised): 19 s on 16 vCPUs (Intel Xeon).", "PBEsol DFPT Raman tensors and χ⁽²⁾ with their ground state (30 atoms, 48 k-points, 144-point k-mesh for the field's response in a reduced basis, spin-polarised): 1.8 h on 16 vCPUs (Intel Xeon).", "PBEsol single point with band energies, 3 runs (30 atoms, 96 k-points, spin-polarised): from 36 s (bands at 10 k-points) to 2.6 min (bands at 117 k-points) on 16 vCPUs (Intel Xeon), summing to 4.8 min.", "Together these used 34 vCPU-hours."]}}